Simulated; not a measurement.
{"formula": "Tl2PuO2Cl4", "space_group": "C2/m", "property": "relaxed structure and formation energy", "method": {"name": "r²SCAN+rVV10", "program": "dft", "known_error": "On compounds of Pa to Cm in our tests, with or without rVV10, it missed over 50 measured formation enthalpies by 0.07 to 0.08 eV per atom and 147 volumes by 2.2% on average."}, "notes": ["A learned potential took the relaxation's first steps, and DFT finished it. No distortion of lower symmetry was looked for, except any that an order of spins or orbitals brings, so the crystal may be unstable against one.", "The values with spin–orbit coupling rest on a further run, with no atom moved and the spins started along c. All the others leave it out. With Pa to Cm we haven't tested the coupling's effect on the formation energy against measurement, and it can differ much between functionals and between programs.", "The hull is built from a list of measured and predicted phases of these elements, in the same method. Most of those were relaxed by a learned potential and then loosely by DFT, which in a few left the potential's cell as it was.", "In our tests the cohesive energies of Th to Cm missed by up to 1 eV per atom.", "Without spin–orbit coupling, which lowers free atoms of Tl, Pb, Bi and Po, the cohesive energy is too high.", "The density takes Pu's mass number as 244.", "Our list of phases has no other structure of this formula, so none was compared.", "A partly filled 5f shell has several states in r²SCAN, and a calculation can end in one that is up to 0.1 eV per atom above the lowest, with another gap and another ranking of the magnetic orders.", "The moments on plutonium are the spins alone, without the orbital moment, which opposes the spin and is usually as large or larger. The real moments on plutonium, and their order, may be quite different, or they may vanish.", "Plutonium has no stable isotope, so this crystal is radioactive.", "r²SCAN+rVV10 can choose the wrong magnetic order, or give one to a crystal that really has none."], "caution": "Some of these results are doubtful; see the notes after them.", "structure": {"cell": {"a": 11.096, "b": 7.478, "c": 5.362, "beta": 84.8}, "sites": [["Tl", "4i", 0.3452, 0, 0.2836], ["Pu", "2a", 0, 0, 0], ["O", "4i", 0.1189, 0, 0.7656], ["Cl", "8j", 0.1152, 0.2585, 0.2266]], "relaxed_in": "r²SCAN+rVV10", "before_relaxation": {"source": "a calculated one, made by putting other elements into a structure from the Materials Project or the Crystallography Open Database and relaxing it with the learned potential PET-OMat", "space_group": "C2/m", "cell": {"a": 11.888, "b": 7.5, "c": 5.636, "beta": 92.02}, "sites": [["Tl", "4i", 0.3421, 0, 0.2605], ["Pu", "2a", 0, 0, 0], ["O", "4i", 0.0985, 0, 0.7719], ["Cl", "8j", 0.1224, 0.2553, 0.2199]]}}, "values": {"formation_energy_eV_per_atom": -1.835, "energy_above_hull_meV_per_atom": 76, "cohesive_energy_eV_per_atom": 3.99, "band_gap_eV": 1.22, "gap_is_direct": false, "least_direct_gap_eV": 1.29, "density_g_per_cm3": 6.2, "volume_Å3_per_atom": 24.62, "magnetic_order": "ferromagnetic", "kind_of_order_is_decided_in_this_method": false, "net_moment_μB_per_formula_unit": 2.0, "formation_energy_with_spin_orbit_eV_per_atom": -1.825, "band_gap_with_spin_orbit_eV": 1.23, "dimensions_of_bonding": 3, "is_polar": false, "nearest_neighbours_Å": {"Pu–O": 1.74, "Pu–Cl": 2.67, "Tl–Cl": 3.24}, "neighbours": {"Tl": "8 Cl at 3.24 to 3.49 Å [TlCl₈ cube]", "Pu": "2 O at 1.74 Å (180° apart) and 4 Cl at 2.67 Å [PuO₂Cl₄ octahedron, uneven bonds]", "O": "1 Pu at 1.74 Å", "Cl": "1 Pu at 2.67 Å and 4 Tl at 3.24 to 3.49 Å"}, "shortest_distances_of_other_pairs_Å": {"Tl–O": 3.44}, "lowest_mixture_of_other_formulas": [{"formula": "Tl2Cl3", "space_group": "Pnma", "share_of_atoms": 0.37, "formation_energy_eV_per_atom": -1.147, "structure_is_from": "the Materials Project"}, {"formula": "PuO2", "space_group": "Fm-3m", "share_of_atoms": 0.333, "formation_energy_eV_per_atom": -3.627, "structure_is_from": "the Materials Project"}, {"formula": "TlCl3", "space_group": "C2/m", "share_of_atoms": 0.296, "formation_energy_eV_per_atom": -0.939, "structure_is_from": "the Materials Project"}], "energy_above_that_mixture_meV_per_atom": 76}, "notes_on_the_results": {"notes": ["The lowest orders that were compared lie within 1 meV per magnetic atom of each other, so in this method the crystal would order only below about 10 K, if at all, unless other pairs of spins couple more strongly.", "Through its 8 Cl, Tl shares faces with 2 Tl, edges with 6 Tl and 3 Pu, and corners with 4 Tl and 2 Pu. Through its 2 O and 4 Cl, Pu shares edges with 6 Tl, and corners with 4 Tl.", "The formation energy is relative to hcp Tl, distorted δ-Pu (not its usual form, antiferromagnetic in r²SCAN+rVV10, unlike the real metal), O₂ molecules and Cl₂ molecules.", "The magnetic order is undecided, since the lowest states are too close to rank with confidence.", "The gap depends on the order: in r²SCAN+rVV10 and on the same k-points, another state, with opposed spins and no net moment, has a gap that is 0.06 eV wider.", "The band gap runs from the top of the valence bands at a point near k = (1, 0, 0.4) in the minority spin to the bottom of the conduction bands at a point near k = (0, 0.52, 0) in the other. The least direct gap within one spin lies at a point near k = (0.11, 0.69, 0.4). r²SCAN puts the filled 5f levels of plutonium too high and the empty ones too low, so the real gap may be much wider than r²SCAN's, as it was by 1.5 to 2 eV in our tests of three dioxides. Here k is in the reciprocal axes of the conventional cell."]}, "run_times": {"relaxation_and_ground_state": ["The learned potential PET-OMat, first guess at the structure, which DFT may not use (9 atoms): 12 s on 4 vCPUs (AMD EPYC).", "r²SCAN+rVV10 single point, 11 runs: from 11 s (9 atoms, 30 k-points, light settings) to 67 s (18 atoms, 16 k-points, spin-polarised, light settings) on 4 vCPUs (Intel Xeon), summing to 8.1 min.", "r²SCAN+rVV10 single point, 20 runs (spin-polarised): from 9 s (9 atoms, 90 k-points, light settings) to 3.5 min (18 atoms, 40 k-points, light settings) on 16 vCPUs, summing to 16 min.", "r²SCAN+rVV10 relaxation, 7 runs (spin-polarised): from 26 s (9 atoms, 50 k-points, 2 steps) to 4.4 min (18 atoms, 126 k-points, 2 steps) on 16 vCPUs, summing to 16 min.", "r²SCAN+rVV10 single point with band energies, 3 runs (9 atoms, 252 k-points, spin-polarised): from 29 s (bands at 15 k-points) to 69 s (bands at 62 k-points) on 16 vCPUs, summing to 2.2 min.", "r²SCAN+rVV10 single point with band energies (9 atoms, 30 k-points, bands at 17 k-points, spin-polarised): 69 s on 4 vCPUs (Intel Xeon).", "r²SCAN+rVV10+SOC single point with band energies (9 atoms, 30 k-points, bands at 17 k-points): 39 s on 16 vCPUs (AMD EPYC).", "Together these used 9.9 vCPU-hours."]}}